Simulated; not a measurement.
{"formula": "RbKMg2Sb2", "space_group": "P4mm", "property": "effective masses", "method": {"name": "r²SCAN+rVV10 without spin–orbit coupling or phonons, as the bare bands' conductivity masses, averaged over each edge's carriers at 300 K", "program": "The DFT code and BoltzTraP2 26.3.1", "known_error": "In our tests against HSE06 with spin–orbit coupling, r²SCAN's mean masses were 8% off for the electrons of 12 semiconductors and 13% off for the holes of nine, which were mostly too light."}, "notes": ["A carrier's mass is the harmonic mean over directions.", "The distance to the next band is the least at one k-point, among the states within 0.1 eV of the edge.", "Spin–orbit coupling on its heavy atoms can change the masses markedly.", "Spin–orbit coupling splits a degenerate valence top, and can make the holes' density-of-states mass lighter.", "The remaining notes are on the crystal's structure and ground state.", "The gap in r²SCAN+rVV10 is typically 20 to 30% too narrow, by our tests.", "With spin–orbit coupling a gap in r²SCAN+rVV10 is usually too narrow, so it needn't be nearer the real one than the gap without."], "values": {"electron_mass_mₑ": 0.31, "electron_masses_by_direction_mₑ": {"in the ab plane": 0.22, "along c": 1.4}, "electron_density_of_states_mass_mₑ": 0.4, "effective_density_of_conduction_states_at_300_K_per_cm3": 6.4e+18, "conduction_bottom_at": "Γ", "distance_to_the_next_conduction_band_eV": 0.19, "hole_mass_mₑ": 0.62, "hole_masses_by_direction_mₑ": {"in the ab plane": 0.42, "along c": 12}, "hole_density_of_states_mass_mₑ": 2.4, "effective_density_of_valence_states_at_300_K_per_cm3": 9.3e+19, "valence_top_at": "Z", "distance_to_the_next_valence_band_eV": 0.0}, "structure": {"cell": {"a": 4.833, "c": 8.353}, "sites": [["Rb", "1a", 0, 0, 0], ["K", "1b", 0.5, 0.5, 0.2944], ["Mg", "2c", 0.5, 0, 0.6414], ["Sb", "1a", 0, 0, 0.4455], ["Sb", "1b", 0.5, 0.5, 0.8361]], "relaxed_in": "r²SCAN+rVV10", "starting_structure": "a calculated one from the Open Quantum Materials Database"}, "ground_state": {"method": "r²SCAN+rVV10", "program": "dft", "energy_above_hull_meV_per_atom": 3, "magnetic_order": "none"}, "notes_on_the_results": {"notes": ["Two bands meet at the valence top, to within 5 meV."]}, "run_times": {"this_property": ["r²SCAN+rVV10 single point with band energies, 2 runs (6 atoms, 75 k-points): 5 s (bands at 1 k-point) and 9 s (bands at 40 k-points) on 4 vCPUs (AMD EPYC).", "r²SCAN+rVV10 single point with band energies, 5 runs (6 atoms, 75 k-points): from 5 s (bands at 245 k-points) to 19 s (bands at 320 k-points) on 16 vCPUs, summing to 50 s.", "BoltzTraP2, band interpolation and Boltzmann transport (6 atoms, 6 bands, 666 irreducible k-points): 18 s on 4 vCPUs (Intel Xeon).", "Together these used 15 vCPU-minutes."]}}